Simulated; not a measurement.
{"formula": "KNa2YSi6O15", "space_group": "Imma", "property": "point defect", "of": {"defect": "F on O's site", "site": ["O", "16j", 0.1906, 0.0862, 0.0847]}, "method": {"name": "r²SCAN supercell at one k-point, searched from several starting structures in PBEsol, corrected for its size, and set against HSE06's band edges", "program": "VASP 6.6.1, with our DFT code for the band edges and the permittivity, and pydefect 0.10.1 for the correction"}, "notes": ["The remaining notes are on the crystal's structure and ground state.", "The gap in r²SCAN is typically 20 to 30% too narrow, by our tests."], "caution": "Some of these results are doubtful; see the notes after them.", "structure": {"cell": {"a": 8.567, "b": 14.973, "c": 10.611}, "sites": [["K", "4e", 0, 0.25, 0.1803], ["Na", "8g", 0.25, 0.508, 0.25], ["Y", "4a", 0, 0, 0], ["Si", "8h", 0, 0.15, 0.7154], ["Si", "16j", 0.1722, 0.1456, 0.4686], ["O", "4e", 0, 0.25, 0.7749], ["O", "8h", 0, 0.0724, 0.8163], ["O", "8h", 0, 0.1202, 0.408], ["O", "8i", 0.2043, 0.25, 0.429], ["O", "16j", 0.1526, 0.1391, 0.6218], ["O", "16j", 0.1906, 0.0862, 0.0847]], "relaxed_in": "r²SCAN", "starting_structure": "a calculated one from the Materials Project"}, "values": {"host_band_gap_eV": 6.71, "stable_charges": [1, -1], "transition_levels": [{"charges": "+1/-1", "above_valence_band_eV": 5.26, "below_conduction_band_eV": 1.45}], "formation_energy_with_fermi_level_at_valence_band_top_eV": {"+1": -3.21, "0": 2.56, "-1": 7.32}, "formation_energy_with_fermi_level_in_mid_gap_eV": 0.14, "growth_for_these_energies": {"favours_the_defect": "most", "chemical_potentials_from_elements_at_0_K_eV": {"F": -4.8, "O": -4.53}, "in_equilibrium_with": ["elemental Si", "solid NaF from the Materials Project", "solid SiO₂ from the Materials Project", "solid K₂YF₅ from the Materials Project", "solid NaYF₄ from the Materials Project"]}}, "ground_state": {"method": "r²SCAN", "program": "our DFT code", "energy_above_hull_meV_per_atom": 0, "magnetic_order": "none"}, "notes_on_the_results": {"notes": ["Charges from +1 to −1 were calculated, in a supercell of 100 atoms whose images lie 10.1 Å apart. There, at one mean-value k-point, away from Γ, VASP relaxed 13 defect structures with PBEsol, and then, with r²SCAN, the best at each charge that the defect held. A relaxation stops, often at its first step in the second functional, once it is predicted to gain under 4 meV more in the first or 8 meV in the second, and that gain is counted. One that runs out of steps may have up to 50 meV left. The size correction (after Kumagai and Oba) uses a static permittivity of 5.8 to 7.6 by axis. Of three sites it is on the one that is lowest at a charge of +1, by 1.20 and 1.21 eV in PBEsol. Its other charges were started only there, and on another site its levels may differ. Of the six sites that O has, only three were calculated.", "Aligned by the mean electrostatic potential, HSE06's valence-band top lies 0.84 eV below r²SCAN's, and its conduction-band bottom 0.28 eV above r²SCAN's, whose gap is 5.60 eV with the supercell's settings. Unless it is said below, a deep level stays put while those edges move, so its depth changes by that edge's shift.", "The level (+1/−1) takes more than one electron at once (negative U), and there the charge 0 lies 0.50 eV higher.", "At a charge of +1, it has 1 Si at 1.63 Å and 1 Na at 2.43 Å, where O had 1 Si at 1.58 Å, 1 Y at 2.27 Å and 1 Na at 2.31 Å (of which 1 Y is now 2.57 Å away). At a charge of −1, it has 1 Na at 2.22 Å, 1 Y at 2.23 Å, 1 K at 2.55 Å and 3 O at 2.62 to 2.68 Å, where O had 1 Si at 1.58 Å, 1 Y at 2.27 Å and 1 Na at 2.31 Å (of which 1 Si is now 2.83 Å away), and lies 1.4 Å off the site.", "F₂ and O₂ are taken as no richer than at 1000 K and 1 bar, and all else is at 0 K. With the Fermi level less than 3.21 eV above the valence-band top its energy is below zero, so it would form until it had pushed the Fermi level back.", "Only the nearest neighbours are listed, so longer bonds may be left out. HSE06 often makes so wide a gap too narrow, by a few tenths of an eV or, in the widest, by over 2 eV, so levels may lie further from one edge or both than is given, and one just inside the true gap may be missed. The edges' error also passes into the formation energies of charged states, and of those with a shallow or localised carrier."], "on_the_method": {"known_error": "Twenty donors' levels were 0.15 eV from measured ones on average, but the seven deeper than 0.1 eV were 0.4 off and the worst 1.4; formation energies were 0.5 eV off for Schottky and Frenkel pairs, nearly all in halides, and a like calculation of neutral oxygen vacancies was 0.8 eV off."}}, "run_times": {"this_property": ["Our DFT code, r²SCAN single point (50 atoms, 16 k-points): 23 s on 4 vCPUs (AMD EPYC).", "Our DFT code, HSE06 single point with band energies (50 atoms, 16 k-points, bands at 2 k-points): 3.1 min on 32 vCPUs (AMD EPYC).", "Our DFT code, r²SCAN single point with band energies (50 atoms, 36 k-points, bands at 4 k-points): 26 s on 16 vCPUs (AMD EPYC).", "Our DFT code, r²SCAN DFPT Γ-point phonons, permittivity and Born charges with their ground state (50 atoms, 16 k-points, further k-points of its own for the field's response): 2.2 min on 16 vCPUs (AMD EPYC).", "pydefect, finite-size charge corrections, 12 runs: 3 to 4 s each on 4 vCPUs (AMD EPYC), summing to 39 s.", "Its runs, timed or not, include those on the perfect crystal, and any on an element, but not those behind its hull of competing phases."]}}